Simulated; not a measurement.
{"formula": "Tl2BeGeTe4", "space_group": "I-42m", "property": "relaxed structure and formation energy", "method": {"name": "r²SCAN+rVV10", "program": "our DFT code"}, "notes": ["A learned potential took the relaxation's first steps, and DFT finished it. No distortion of lower symmetry was looked for, except any that an order of spins or orbitals brings, so the crystal may be unstable against one.", "The values with spin–orbit coupling rest on a further run, with no atom moved. All the others leave it out. In our tests on six compounds, our DFT code and VASP differed by 0.01 eV per atom on average in the coupling's effect on the formation energy.", "The hull is built from a list of measured and predicted phases of these elements, in the same method. Most of those were relaxed by a learned potential and then loosely by DFT, which in a few left the potential's cell as it was.", "Without spin–orbit coupling, which lowers free atoms of Tl, Pb, Bi and Po, the cohesive energy is too high.", "Our list of phases has no other structure of this formula, so none was compared.", "Without spin–orbit coupling, a narrow gap in r²SCAN+rVV10 of a compound of Sb, Te, Hg or Tl can be too wide as well as too narrow.", "With spin–orbit coupling a gap in r²SCAN+rVV10 is usually too narrow, so it needn't be nearer the real one than the gap without."], "caution": "Some of these results are doubtful; see the notes after them.", "values": {"formation_energy_eV_per_atom": -0.282, "energy_above_hull_meV_per_atom": 19, "cohesive_energy_eV_per_atom": 3.12, "band_gap_eV": 0.62, "gap_is_direct": true, "least_direct_gap_eV": 0.62, "density_g_per_cm3": 7.04, "volume_Å3_per_atom": 29.49, "magnetic_order": "none", "formation_energy_with_spin_orbit_eV_per_atom": -0.245, "band_gap_with_spin_orbit_eV": 0.45, "least_direct_gap_with_spin_orbit_eV": 0.48, "dimensions_of_bonding": 3, "is_polar": false, "nearest_neighbours_Å": {"Be–Te": 2.5, "Ge–Te": 2.6, "Tl–Tl": 3.31}, "neighbours": {"Tl": "2 Tl at 3.31 Å and 8 Te (4 at 3.53 and 4 at 3.60 Å)", "Be": "4 Te at 2.50 Å [BeTe₄ tetrahedron, angles 102 to 113°]", "Ge": "4 Te at 2.60 Å [GeTe₄ tetrahedron, angles 96 to 116°]", "Te": "1 Be at 2.50 Å, 1 Ge at 2.60 Å and 4 Tl (2 at 3.53 and 2 at 3.60 Å)"}, "shortest_distances_of_other_pairs_Å": {"Be–Ge": 3.31}, "lowest_mixture_of_other_formulas": [{"formula": "Tl2GeTe3", "space_group": "Pnma", "share_of_atoms": 0.75, "formation_energy_eV_per_atom": -0.247, "structure_is_from": "the Materials Project"}, {"formula": "BeTe", "space_group": "F-43m", "share_of_atoms": 0.25, "formation_energy_eV_per_atom": -0.461, "structure_is_from": "the Materials Project"}], "energy_above_that_mixture_meV_per_atom": 19}, "structure": {"cell": {"a": 8.439, "c": 6.625}, "sites": [["Tl", "4c", 0, 0.5, 0], ["Be", "2a", 0, 0, 0], ["Ge", "2b", 0, 0, 0.5], ["Te", "8i", 0.1627, 0.1627, 0.2383]], "relaxed_in": "r²SCAN+rVV10", "before_relaxation": {"source": "a calculated one, made by putting other elements into a structure from the Materials Project or the Crystallography Open Database and relaxing it with the learned potential PET-OMat", "space_group": "I-42m", "cell": {"a": 8.575, "c": 6.736}, "sites": [["Tl", "4c", 0, 0.5, 0], ["Be", "2a", 0, 0, 0], ["Ge", "2b", 0, 0, 0.5], ["Te", "8i", 0.1604, 0.1604, 0.2351]]}}, "notes_on_the_results": {"notes": ["With a gap as narrow as this crystal's, r²SCAN+rVV10 can put the wrong valley lowest, as it does in Ge.", "Through its 8 Te, Tl shares faces with 2 Tl, edges with 4 Tl, 2 Be and 2 Ge, and corners with 8 Tl, 4 Be and 4 Ge. Through its 4 Te, Be shares edges with 4 Tl and 2 Ge, and corners with 8 Tl. Through its 4 Te, Ge shares edges with 4 Tl and 2 Be, and corners with 8 Tl.", "The formation energy is relative to hcp Tl, hcp Be, diamond Ge and trigonal Te.", "No moments survive from a start with parallel spins.", "The band gap is direct, at a point near k = (1, 0, 0.15). Here k is in the reciprocal axes of the conventional cell.", "Spin–orbit coupling changes the gap by at most a third, and on average narrows the direct gaps by under a third of the least one, so the bands are taken not to be inverted by it."], "on_the_method": {"known_error": "On compounds with a large volume per atom in our tests, it missed measured formation enthalpies by 0.06 eV per atom and volumes by 1.7% on average. Its competing phases and elements may have used any of our builds. Put on one zero, their energies agreed within 0.13 meV per atom in nine of ten, but about one magnetic run in fifty ended in another state."}}, "run_times": {"relaxation_and_ground_state": ["Our DFT code, r²SCAN+rVV10 single point, 2 runs (8 atoms, 45 k-points): 11 s and 43 s (spin-polarised) on 4 vCPUs.", "Our DFT code, r²SCAN+rVV10 relaxation (8 atoms, 96 k-points, 7 steps): 13 s on 16 vCPUs (Intel Xeon).", "Our DFT code, r²SCAN+rVV10 relaxation (8 atoms, 192 k-points, 4 steps): 26 s on 4 vCPUs (Intel Xeon 6975P-C).", "Our DFT code, r²SCAN+rVV10 single point with band energies, 2 runs (8 atoms, 96 k-points): 14 s (bands at 59 k-points) and 14 s (bands at 43 k-points) on 4 vCPUs (AMD EPYC).", "Our DFT code, r²SCAN+rVV10 single point with band energies (8 atoms, 96 k-points, bands at 17 k-points): 3 s on 16 vCPUs (AMD EPYC).", "Our DFT code, r²SCAN+rVV10+SOC single point with band energies (8 atoms, 45 k-points, bands at 11 k-points): 29 s on 4 vCPUs (Intel Xeon 6975P-C).", "Our DFT code, r²SCAN+rVV10+SOC single point with band energies (8 atoms, 45 k-points, with a search for the band edges over many further k-points): 4 s on one H100 GPU.", "Together these used 13 vCPU-minutes and 4 s of an H100."]}}